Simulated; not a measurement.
{"formula": "Bi2Se2S", "space_group": "R3m", "property": "point defect", "of": {"defect": "interstitial S"}, "method": {"name": "HSE06 supercell at one k-point, with the atoms held where r²SCAN+rVV10 left them after a search in PBEsol, and corrected for its size", "program": "VASP 6.6.1, with our DFT code for the band gap and the permittivities, and pydefect 0.10.1 for the correction"}, "notes": ["Charges from +4 to −2 were calculated, in a supercell of 50 atoms whose images lie 10.9 Å apart. There, at one mean-value k-point, away from Γ, VASP relaxed 24 defect structures with PBEsol, and then, with r²SCAN+rVV10, the best at each charge that the defect held. A relaxation stops, often at its first step in the second functional, once it is predicted to gain under 4 meV more in the first or 8 meV in the second, and that gain is counted. One that runs out of steps may have up to 50 meV left. The size correction (after Kumagai and Oba) uses a static permittivity of 13 to 83 by axis.", "Each charge's spin was chosen at a k-point that splits degenerate levels, and in PBEsol unless another came close there, so a higher one may be the true one. Only its likeliest places were calculated, so a lower one may have been missed. Only the nearest neighbours are listed, so longer bonds may be left out.", "The remaining notes are on the crystal's structure and ground state.", "The ground state's two gaps alone don't show whether spin–orbit coupling has inverted the bands.", "Without spin–orbit coupling, the gap in r²SCAN+rVV10 of a compound of Pb, Bi or Po can be far wider than the real one, as it is in PbTe and Bi₂Te₃.", "With spin–orbit coupling a gap in r²SCAN+rVV10 is usually too narrow, unless the bands are inverted, so it needn't be nearer the real one than the gap without."], "caution": "Some of these results are doubtful; see the notes after them.", "structure": {"cell": {"a": 4.104, "c": 28.899}, "sites": [["Bi", "3a", 0, 0, 0], ["Bi", "3a", 0, 0, 0.1981], ["Se", "3a", 0, 0, 0.3876], ["Se", "3a", 0, 0, 0.5985], ["S", "3a", 0, 0, 0.8168]], "relaxed_in": "r²SCAN+rVV10", "starting_structure": "a calculated one from the Open Quantum Materials Database"}, "values": {"host_band_gap_eV": 1.11}, "ground_state": {"method": "r²SCAN+rVV10", "program": "our DFT code", "energy_above_hull_meV_per_atom": 23, "magnetic_order": "none"}, "notes_on_the_results": {"notes": ["VASP then ran HSE06 on five of the defect's structures and on the perfect cell, with the atoms held. Those are the states that were stable in r²SCAN or might become so, and the hybrid hasn't tested any other charge. The valence-band top is the perfect cell's highest level, moved by r²SCAN's step from its k-point to the true top, and the gap of 1.1 eV is HSE06's by our DFT code. These values leave out spin–orbit coupling, which narrows the ground state's gap by 0.65 eV.", "The study in r²SCAN has these doubts. The charge +2 may be stable, since it gives way only to a state with a further hole in a wide orbital, which so small a cell favours. So its energy and levels aren't settled. That charge may be the lowest in mid-gap, so the energy there isn't settled. The hybrid ran only on its structures, so a level beside a charge of +2 isn't settled here either.", "A carrier is widely spread in the hybrid. In so small a cell its exchange with itself and the size correction then make its level too deep, so that isn't settled.", "As the Fermi level rises through the gap, the defect's charge seems to go from +4 to +3, then 0. (+4/+3) isn't settled, and came out 0.27 eV above the valence-band top and 0.84 eV below the conduction-band bottom. (+3/0) isn't settled, and came out 0.38 eV above the valence-band top and 0.73 eV below the conduction-band bottom. It takes more than one electron at once (negative U), and there the charge +2 lies 0.27 eV higher and +1 lies 0.13 eV higher. No negative state was found to be stable in the gap.", "Counting from the valence-band top, the study from r²SCAN+rVV10's energies, in the same gap, has (+4/+3) at 0.23 eV; (+3/0) at 0.26 eV. Not all of that study's levels are settled.", "At a charge of 0, it has 1 S at 2.08 Å, and one S atom has moved 1.2 Å away from it. At a charge of +3, with one unpaired electron and 39% of the atoms' spin on two S, it has 1 S at 1.98 Å and 1 Se at 2.27 Å, and one S atom has moved 0.9 Å off its site. At a charge of +4, it has 1 S at 1.98 Å and 1 Se at 2.31 Å, and one S atom has moved 1.3 Å off its site.", "At a charge of +3 a carrier has a wide orbital, which in so small a cell gains up to 0.09 eV too much by exchange with itself, so it may be bound that much less.", "That near the valence-band top, and at so high a charge, (+4/+3) may not lie in the gap at all, given the error of the correction for the cell's size. The search stops at a charge of +4, though the defect has more electrons to lose. So a level may be missing where the Fermi level is low.", "The remaining notes are on the crystal's structure and ground state.", "The crystal lies 23 meV per atom above another structure of this formula, one built by analogy with a form of Bi₂Te₂S, in space group R-3m."], "on_the_method": {"known_error": "This sort of defect wasn't checked systematically, but donors' levels deeper than 0.1 eV were 0.3 eV from measured ones on average, and anion vacancies' 0.5 eV."}}, "run_times": {"this_property": ["Our DFT code, r²SCAN single point, 2 runs (5 atoms): 7 s (100 k-points) and 9 s (338 k-points) on 4 vCPUs (AMD EPYC).", "Our DFT code, r²SCAN single point with band energies, 2 runs (5 atoms, 200 k-points): 10 s (bands at 7 k-points) and 19 s (bands at 104 k-points) on 4 vCPUs (AMD EPYC).", "Our DFT code, HSE06 single point with band energies (5 atoms, 121 k-points, bands at 5 k-points): 90 s on 16 vCPUs (AMD EPYC).", "Our DFT code, r²SCAN single point with band energies (5 atoms, 144 k-points, bands at 4 k-points): 7 s on 4 vCPUs (AMD EPYC).", "Our DFT code, r²SCAN DFPT Γ-point phonons, permittivity and Born charges with their ground state (5 atoms, 200 k-points, 675-point k-mesh for the density and further k-points of its own for the field's response): 69 s on 16 vCPUs (AMD EPYC).", "pydefect, finite-size charge corrections, 29 runs: 2 to 3 s each on 4 vCPUs, summing to 74 s.", "Its runs, timed or not, include those on the perfect crystal, and the semilocal search for the defect's structures."]}}